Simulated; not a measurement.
{"formula": "Ba4Ru3PoO12", "space_group": "C2/m", "property": "magnetic ground state among collinear orders", "method": {"name": "r²SCAN", "program": "dft", "known_error": "On insulators without a U in our tests, it told rightly whether a magnet has a net moment or is an antiferromagnet in 124 of 135, missed measured ordered moments by 0.4 μB on average, and gave an order to 9 of 22 that really have none."}, "notes": ["The moments are spins alone, and a site's is that within a sphere whose radius is about 0.4 of its atom's shortest bond. That holds only a third to three quarters of a 4d or 5d ion's spin.", "A label such as Ru2 counts that element's sites, in the structure's order.", "The values with spin–orbit coupling rest on a further run, with no atom moved and the spins started along c. All the others leave it out.", "Nearly all the compounds of Po from which the hull is built are copies of like elements' compounds, so a missing competing phase is likelier than usual.", "Without spin–orbit coupling, the gap in r²SCAN of a compound of Pb, Bi or Po can be far wider than the real one, as it is in PbTe and Bi₂Te₃.", "The magnetic orders were compared without spin–orbit coupling, which is strong on Ru, and can change which is lowest."], "caution": "Some of these results are doubtful; see the notes after them.", "values": {"magnetic_order": "antiferromagnetic", "kind_of_order_is_decided_in_this_method": true, "net_moment_μB_per_formula_unit": 0.0, "site_moments_μB": {"Ru2": [1.17, -1.17], "O4": [0.1, -0.1], "O1": [0.1, -0.1], "O3": [0.08, -0.08], "O2": [0.07, -0.07]}, "with_spin_orbit": {"sizes_of_spin_moments_μB": {"Ru": {"from": 0.0, "to": 1.17}}}, "without_it_on_the_same_k_points": {"sizes_of_spin_moments_μB": {"Ru": {"from": 0.0, "to": 1.17}}}, "list_of_orders_from_another_structure_or_filling": [{"order": "the ground state's order (spins opposed in all of the Ru–Ru pairs at 5.00 Å and 5/9 at 5.88 Å)", "energy_meV_per_magnetic_atom": -50}, {"order": "spins opposed in all of the Ru–Ru pairs at 5.00 Å and 2/3 at 5.88 Å", "energy_meV_per_magnetic_atom": -50}, {"order": "spins opposed in all of the Ru–Ru pairs at 5.00 Å and 1/3 at 5.88 Å", "energy_meV_per_magnetic_atom": -43}, {"order": "spins opposed in all of the Ru–Ru pairs at 5.00 Å and none at 5.88 Å", "energy_meV_per_magnetic_atom": -40}, {"order": "parallel spins", "energy_meV_per_magnetic_atom": 0}]}, "structure": {"cell": {"a": 10.211, "b": 5.873, "c": 10.258, "beta": 107.35}, "sites": [["Ba", "4i", 0.2096, 0, 0.647], ["Ba", "4i", 0.3717, 0, 0.1052], ["Ru", "2a", 0, 0, 0], ["Ru", "4i", 0.0975, 0, 0.2574], ["Po", "2d", 0, 0.5, 0.5], ["O", "4i", 0.0994, 0, 0.8553], ["O", "4i", 0.2995, 0, 0.3443], ["O", "8j", 0.0715, 0.2368, 0.3852], ["O", "8j", 0.1225, 0.233, 0.1247]], "relaxed_in": "r²SCAN", "starting_structure": "a guess, made by putting other elements into another crystal's structure, with its cell estimated from like compounds, by learned potentials and a fit to DFT's volumes"}, "ground_state": {"method": "r²SCAN", "program": "dft", "energy_above_hull_meV_per_atom": 13}, "notes_on_the_results": {"notes": ["By their coarse meshes of k-points, the list's energies can be several meV off.", "The runs in the list of orders had another structure, spin state or filling of the orbitals than the ground state, so their energies don't measure the coupling of its spins.", "The crystal's relaxation began in space group R-3m with 20 atoms in the primitive cell, and didn't keep that symmetry.", "Spins are opposed in all of the Ru2–Ru2 pairs at 5.06 Å and in none at 5.82 Å. The spins form alternating (011) layers, 2.5 Å apart.", "This is the lowest state found from ten collinear starts. The list's distances and energies, per magnetic atom, are from rougher runs with fewer k-points, on the structure to which parallel spins first relaxed. With the two compared states relaxed and with the full k-points, this state lies 59 meV per magnetic atom below parallel spins. The list leaves out further states, from −8.9 up. The atoms that count as magnetic here are 2/3 of the Ru.", "Parallel spins gain 22 meV per magnetic atom by a distortion that changes the crystal's symmetry, to which an opposed order led, and the comparison allows for that.", "The ground state's band edges weren't searched for again with spin–orbit coupling, so its gap with that may be too wide."]}}